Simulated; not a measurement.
{"step": "BHF* → BF* + H*", "face": "W(110)", "about": "Part of a network of reactions for the thermal atomic layer deposition of W on itself. The slab was cut from the crystal at rev-vdW-DF2's lattice (a = 3.172 Å), and is 6.7 Å thick, with its lowest 50% of atoms held. In rev-vdW-DF2's tests of this slab with Cl, CO and an adatom, a finer k-mesh than the energies' moved an energy of adsorption by up to 0.04 eV (2.1%), a wider cell (where the site was the same) by 0.010 eV (0.5%), and more held layers by 0.02 eV (0.8%), where the percentages are of those energies' mean size.", "method": "Plane-wave PAW DFT in our DFT code. rev-vdW-DF2 made the structures and vibrations, from starts that learned potentials proposed, and r²SCAN+rVV10, optB88-vdW and RPBE are single points on those structures. optB88-vdW is close kin to rev-vdW-DF2, so their agreement shows little, and RPBE has no dispersion, so it binds large fragments too weakly. A star marks what is adsorbed. Each fragment is alone in its cell on a clean face, where a film that grows is crowded and rough. Energies are electronic, with no zero-point energy unless they say so. The slab is W64, with its lowest 32 atoms held, in a cell of 1.14 nm² by 22.5 Å, with a dipole correction. Its k-mesh is 3×3 for structures and 3×3 for energies, which are extrapolated from a Gaussian smearing of 0.2 eV. Each energy had a search for lower electronic states. rev-vdW-DF2's also tested for a magnet, and the other methods have spin only where it found one. Wavenumbers are with the slab held still, so by the reduced mass the stretch of a bond to one of its atoms is too low, by up to about half where that atom is much the lighter. Reactants and products are each at their lowest found, and apart, from runs that aren't among those timed here. Atoms count as bonded within 1.22 times the sum of their covalent radii plus 0.1 Å, and hollows of different stacking aren't told apart.", "search": "The learned potential PET-MAD began 18 scans and 40 guesses with the bonds half made, and refined the lowest, which it also tried at 24 other places. Another learned potential climbed from 32 copies of the lowest tops. DFT tried 2 of the lowest paths, and a lower one may exist. Moves between sites and conformers are taken to be faster than the step. One calculator jumped between all these structures, which is the likely cause of any warning on its trajectory's energy.", "known_errors": ["Against 15 barriers of small molecules on Ru, Rh, Ir and NiAl, derived from measurements (three are those of functionals that match molecular beams, one of them RPBE), the mean absolute error was 0.41 eV (46% of the mean size) in rev-vdW-DF2, 0.50 (55%) in r²SCAN+rVV10, 0.35 (39%) in optB88-vdW and 0.16 (18%) in RPBE. On average rev-vdW-DF2 put the 7 from the gas 0.56 eV (77%) too low, the 5 splittings on the surface 0.29 eV (31%) too low and the 3 recombinations 0.28 eV (22%) too high. In rev-vdW-DF2, 29 differences between them of over 0.2 eV (0.87 on average) were 58% off, and 86% had the right sign. So rev-vdW-DF2 missed our pass mark (0.2 eV and 25%, with differences under 50% off and 85% right in sign). RPBE met it. Trends between faces are barely tested. No measured case had a halogen, a precursor or a large ligand, or was on Mo or a silicide.", "A random 162 steps were searched again on PET-MAD alone, about three times as hard and from another seed. In rev-vdW-DF2 its top was over 0.1 eV lower (about 14% of a typical barrier) in 24, and that much higher in 11. Only 10 of the lower ones were converged saddles that lead to the products, and those were at most 0.5 eV lower.", "As a test of the program alone, VASP made r²SCAN+rVV10 single points on the same structures for 1099 steps of smaller fragments without spin. Its barriers differed from our DFT code's by a mean 0.004 eV (0.6% of their mean size), and by at most 0.03."], "outcome": "The top is a saddle that was converged on DFT's forces, with a negative curvature along its mode. DFT relaxations from its two sides gave the structures before and after it. Those could stop at 0.05 eV/Å, so either may be a shelf and no true minimum.", "top_above_the_reactants_eV": {"rev-vdW-DF2": 0.11, "r²SCAN+rVV10": 0.09, "optB88-vdW": 0.13, "RPBE": 0.12, "range": "0.04 eV, 36% of their mean size (0.04 eV without RPBE)"}, "reaction_energy_eV": {"rev-vdW-DF2": -0.28, "r²SCAN+rVV10": -0.34, "optB88-vdW": -0.27, "RPBE": -0.28, "range": "0.07 eV, 24% of their mean size (0.07 eV without RPBE)", "signs": "agree"}, "rates": {"about": "By transition-state theory, at kT/h over the highest in free energy of the top and the two sides, with no tunnelling, diffusion or count of equivalent paths. Where two fragments meet, a constant is per site, and is to be multiplied by both coverages. The adsorbate's atoms vibrate harmonically on a rigid slab, with imaginary modes and those under 50 cm⁻¹ raised to that, which understates the entropy of what is loosely bound.", "°C": [200, 300, 400], "forward": {"rev-vdW-DF2_zero_point_change_to_the_top_eV": -0.07, "rev-vdW-DF2_prefactor_over_the_top_at_300_°C_per_s": "3.4e+12", "log10_rate_constant_per_s": {"rev-vdW-DF2": [12.1, 12.2, 12.3], "r²SCAN+rVV10": [12.3, 12.4, 12.5], "optB88-vdW": [11.8, 12.0, 12.1], "RPBE": [12.0, 12.1, 12.2], "range": [0.5, 0.4, 0.4], "range_without_RPBE": [0.5, 0.4, 0.4]}}, "backward": {"rev-vdW-DF2_zero_point_change_to_the_top_eV": -0.02, "rev-vdW-DF2_prefactor_over_the_top_at_300_°C_per_s": "6.1e+12", "log10_rate_constant_per_s": {"rev-vdW-DF2": [8.8, 9.6, 10.1], "r²SCAN+rVV10": [8.4, 9.2, 9.8], "optB88-vdW": [8.7, 9.5, 10.0], "RPBE": [8.8, 9.5, 10.0], "range": [0.4, 0.4, 0.3], "range_without_RPBE": [0.4, 0.4, 0.3]}}}, "in_rev-vdW-DF2": {"apart": {"BHF*": "B to 4 W; H to 1 W", "BF*": "B to 4 W", "H*": "H to 3 W"}, "along_the_path": {"before": {"eV_against_the_top_on_the_structures_mesh": -0.12, "parting_B1–H2_Å": 1.36, "bonded": "B to 3 W; H to 1 W"}, "top": {"eV_against_the_top_on_the_structures_mesh": 0.0, "parting_B1–H2_Å": 1.57, "bonded": "B to 4 W; H to 1 W"}, "after": {"eV_against_the_top_on_the_structures_mesh": -0.28, "parting_B1–H2_Å": 2.52, "bonded": "B to 3 W; H to 3 W"}}, "at_the_top": {"bonds_to_the_slab_Å": {"B1–W(s)": [2.25, 2.28, 2.56, 2.81], "H2–W(s)": [1.85]}, "own_bonds_Å": {"B1–F3": 1.34}, "bader_charge_e": -0.72, "bader_charges_e": {"B1": 0.48, "H2": -0.36, "F3": -0.84}, "work_function_eV": {"clean": 5.02, "with_it": 5.25}, "d_band_centre_of_the_bonded_atoms_when_clean_eV": 0.0, "largest_move_of_a_slab_atom_Å": 0.08, "wavenumbers_cm-1": "201i 99 187 274 306 495 608 1179 1564", "structure_Å": "B1 0.00 0.00 1.57; H2 -0.27 1.55 1.48; F3 -0.04 -0.20 2.90; W(s) 1.69 -1.20 0.06; W(s) 0.84 1.39 0.02; W(s) -1.06 -1.27 0.00; W(s) -1.94 1.35 0.06"}}, "run_times": ["a search for a fragment's poses with the learned potential PET-MAD (67 atoms): 82 s on 16 vCPUs (AMD EPYC).", "a search for a step's saddles with the learned potential PET-MAD (67 atoms): 486 s on 16 vCPUs (AMD EPYC).", "rev-vdW-DF2 search for a saddle and its ends in our DFT code, with the learned potential PET-MAD choosing the steps (67 atoms): 2,722 s on 16 vCPUs (Intel Xeon).", "rev-vdW-DF2 relaxation of a slab in our DFT code (64 atoms): 78 s on 16 vCPUs (Intel Xeon).", "rev-vdW-DF2 single point on a slab in our DFT code, with a search for lower electronic states, 3 runs (64 to 67 atoms): 35 to 337 s each on 16 vCPUs (AMD EPYC).", "r²SCAN+rVV10 single point on a slab in our DFT code, with a search for lower electronic states, 2 runs (64 to 67 atoms): 188 to 196 s each on 16 vCPUs (AMD EPYC, Intel Xeon).", "optB88-vdW single point on a slab in our DFT code, with a search for lower electronic states, 2 runs (64 to 67 atoms): 75 to 167 s each on 16 vCPUs (AMD EPYC, Intel Xeon).", "RPBE single point on a slab in our DFT code, with a search for lower electronic states, 2 runs (64 to 67 atoms): 36 to 61 s each on 16 vCPUs (AMD EPYC, Intel Xeon).", "searches for saddles and their ends with a learned potential, and not DFT (67 atoms): 11 s on one shared H100.", "rev-vdW-DF2 force constants of an adsorbate by finite differences in our DFT code (67 atoms): 850 s on 16 vCPUs (Intel Xeon)."]}